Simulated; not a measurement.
{"series": "O adatoms on metals' hcp (10-10) faces", "what_changes": "the substrate's metal", "about": "These values are gathered from the members' own records, and the series may have further members that aren't given here. A pair of members is compared in the methods that have both. The methods disagree on it if two put it in opposite orders, each by more than any stated margin, and it's otherwise too close to tell if one is within that margin. Signs are counted likewise. A percentage is null where the mean size is within the margin. Agreement between methods doesn't show that they're right.", "quantities": [{"quantity": "barrier for hopping, in the easiest direction, in eV", "methods_and_checks": ["Plane-wave PAW in the DFT code. Sites and paths were searched on a learned potential that was corrected to each member's first method, and were converged in every semilocal one, while any hybrid's values are single points. A barrier for hopping is the highest saddle on the lowest route that was found from the adatom's lowest site to a copy of it, less that site's energy. On flat faces, mostly of metals, r²SCAN+rVV10's barriers have a median error of 26% against 87 measurements, which misses our mark of 20%."], "members": [{"member": "Co(10-10)", "RPBE": 0.573, "r²SCAN+rVV10": 0.567}, {"member": "Ru(10-10)", "note": "Its own record lists a doubt.", "PBEsol": 0.481, "r²SCAN+rVV10": 0.493, "RPBE": 0.418}], "agreement": {"margin": 0.02, "r²SCAN+rVV10 against RPBE": {"on_each_member's_sign": {"agree": 2, "disagree": 0}, "on_each_pair's_order": {"agree": 1, "disagree": 0}, "mean_difference": 0.0345, "mean_absolute_difference_as_percent_of_the_mean_size": 8.2, "mean_absolute_difference_in_changes_between_members_as_percent_of_their_mean_size": 52.3}}}, {"quantity": "adsorption energy, in eV", "methods_and_checks": ["Plane-wave PAW in the DFT code. Sites and paths were searched on a learned potential that was corrected to each member's first method, and were converged in every semilocal one, while any hybrid's values are single points. An adsorption energy is from the clean slab and the free atom, and is negative where the atom binds. Against 26 measured adsorption energies of metal atoms, nearly all on metals, r²SCAN+rVV10's median error is 26% (0.53 eV; always guessing the measured median gives 15%), and it binds too strongly in 21. That misses our mark of 10%."], "members": [{"member": "Co(10-10)", "RPBE": -5.325, "r²SCAN+rVV10": -5.775}, {"member": "Ru(10-10)", "note": "Its own record lists a doubt.", "PBEsol": -6.303, "r²SCAN+rVV10": -5.707, "RPBE": -5.3}], "agreement": {"margin": 0.02, "all methods": {"on_each_member's_sign": {"agree": 2, "disagree": 0}, "on_each_pair's_order": {"agree": 1, "disagree": 0}}, "r²SCAN+rVV10 against RPBE": {"on_each_member's_sign": {"agree": 2, "disagree": 0}, "on_each_pair's_order": {"agree": 1, "disagree": 0}, "mean_difference": -0.429, "mean_absolute_difference_as_percent_of_the_mean_size": 8.1, "mean_absolute_difference_in_changes_between_members_as_percent_of_their_mean_size": 172.0}}}]}